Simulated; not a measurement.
{"formula": "La2CeBr6", "space_group": "C2/m", "property": "effective masses", "method": {"name": "r²SCAN+rVV10 without spin–orbit coupling or phonons, as the bare bands' conductivity masses, averaged over each edge's carriers at 300 K", "program": "The DFT code and BoltzTraP2 26.3.1", "known_error": "We have no test on magnets or on bands as narrow as its holes', whose masses depend strongly on the functional, and whose real carriers often hop as small polarons."}, "notes": ["A carrier's mass is the harmonic mean over directions.", "The distance to the next band is the least at one k-point, among the states within 0.1 eV of the edge.", "A density-of-states mass is that of one band with both spins which would hold as many carriers.", "The moments are held in their order, which a real crystal may have lost at 300 K. Another order, even of nearly the same energy, can halve or double a heavy mass.", "Values are capped at 50 mₑ. A heavier mass is only rough, and the interpolation's noise can make it far too light.", "Coordinates of k are in the reciprocal axes of the conventional cell.", "The remaining notes are on the crystal's structure and ground state.", "r²SCAN leaves the 4f electron of trivalent Ce at the Fermi level, which can make an insulator a metal. A partly filled 4f shell has several states in r²SCAN, and a calculation can end in one that is up to 0.1 eV per atom above the lowest.", "Beside the open 4f shell of trivalent Ce, Eu or Yb, the gap in r²SCAN+rVV10 usually opens at the 4f levels, and was 4 to 8 times too narrow in our tests on five oxides.", "r²SCAN+rVV10 can choose the wrong magnetic order, or give one to a crystal that really has none."], "caution": "Some of these results are doubtful; see the notes after them.", "structure": {"cell": {"a": 15.567, "b": 4.034, "c": 9.925, "beta": 107.06}, "sites": [["La", "4i", 0.3496, 0, 0.6999], ["Ce", "2a", 0, 0, 0], ["Br", "4i", 0.0101, 0, 0.3172], ["Br", "4i", 0.3046, 0, 0.3729], ["Br", "4i", 0.3523, 0, 1.0009]], "relaxed_in": "r²SCAN+rVV10", "starting_structure": "a calculated one from the Alexandria database"}, "values": {"electron_mass_mₑ": 1.3, "electron_masses_by_direction_mₑ": {"along b": 0.56, "at 26° from [101]": 1.7, "along [10−1]": "over 50"}, "electron_mass_within_layers_mₑ": 0.84, "electron_density_of_states_mass_mₑ": 1.9, "effective_density_of_conduction_states_at_300_K_per_cm3": 6.8e+19, "conduction_bottom_at": "zone-boundary point k = (0, 0, 0.5)", "distance_to_the_next_conduction_band_of_its_spin_eV": 0.22, "distance_to_the_conduction_bottom_of_the_other_spin_eV": 0.26, "hole_mass_mₑ": 8.5, "hole_masses_by_direction_mₑ": {"along b": 3.9, "at 24° from [101]": 13, "at 2° from [10−1]": "over 50"}, "hole_mass_within_layers_mₑ": 6.0, "hole_density_of_states_mass_mₑ": 8.0, "effective_density_of_valence_states_at_300_K_per_cm3": 5.7e+20, "valence_top_at": "zone-boundary point k = (1, 0, 0)", "distance_to_the_next_valence_band_of_its_spin_eV": 0.03, "distance_to_the_valence_top_of_the_other_spin_eV": "over 3"}, "ground_state": {"method": "r²SCAN+rVV10", "program": "dft", "energy_above_hull_meV_per_atom": 81, "magnetic_order": "ferromagnetic", "kind_of_order_is_decided_in_this_method": false}, "notes_on_the_results": {"notes": ["Electrons, whose edge lies at the zone-boundary point k = (0, 0, 0.5): 0.56 mₑ along b, 1.72 at 26° from [101] and 480 along [10−1], with a harmonic mean of 1.26. Within the layers the mass runs from 0.56 mₑ along b to 1.72 at 26° from [101], with a harmonic mean of 0.84. Their density-of-states mass, that of one band with both spins which would hold as many carriers as all their valleys do, is 1.94 mₑ. At the edge's own wavevector, the next band of its spin lies 0.53 eV higher. Among the states within 0.1 eV of the edge, that vertical distance falls to about 0.22 eV. The other spin's edge lies about 0.26 eV higher.", "Holes, whose edge lies at the zone-boundary point k = (1, 0, 0): 3.93 mₑ along b, 12.6 at 24° from [101] and 58 at 2° from [10−1], with a harmonic mean of 8.54. Within the layers the mass runs from 3.93 mₑ along b to 12.6 at 26° from [101], with a harmonic mean of 5.99. Their density-of-states mass, that of one band with both spins which would hold as many carriers as all their valleys do, is 7.98 mₑ. At the edge's own wavevector, the next band of its spin lies 0.25 eV lower. Among the states within 0.1 eV of the edge, that vertical distance falls to about 0.03 eV. The other spin's edge lies about 3.61 eV lower.", "HSE06 leaves no gap, so the real crystal may be a semimetal without these band edges.", "The conduction band may be cerium's 4f, which r²SCAN misplaces.", "The remaining notes are on the crystal's structure and ground state.", "The magnetic order is undecided, since the lowest states are too close to rank with confidence.", "The magnetic order is in doubt, since the runs that ranked the orders may have filled the orbitals differently."]}, "run_times": {"this_property": ["r²SCAN+rVV10 single point with band energies, 5 runs (9 atoms, 160 k-points, spin-polarised): from 22 s (bands at 58 k-points) to 48 s (bands at 320 k-points) on 16 vCPUs (Intel Xeon), summing to 3.0 min.", "BoltzTraP2, band interpolation and Boltzmann transport (9 atoms, 7 bands, 562 irreducible k-points): 7 s on 4 vCPUs (Intel Xeon).", "Together these used 49 vCPU-minutes."]}}